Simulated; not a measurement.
{"formula": "Rh2Te", "space_group": "P-62m", "property": "relaxed structure and formation energy", "method": {"name": "r²SCAN", "program": "our DFT code", "known_error": "On compounds other than oxides and halides in our tests, it missed measured formation enthalpies by 0.06 eV per atom and volumes by 1.6% on average. Its competing phases and elements may have used any of our builds. Put on one zero, their energies agreed within 0.13 meV per atom in nine of ten, but about one magnetic run in fifty ended in another state."}, "notes": ["A learned potential took the relaxation's first steps, and DFT finished it. No distortion of lower symmetry was looked for, except any that an order of spins or orbitals brings, so the crystal may be unstable against one.", "The values with spin–orbit coupling rest on a further run, with no atom moved. All the others leave it out. In our tests on six compounds, our DFT code and VASP differed by 0.01 eV per atom on average in the coupling's effect on the formation energy.", "The hull is built from a list of measured and predicted phases of these elements, in the same method. Most of those were relaxed by a learned potential and then loosely by DFT, which in a few left the potential's cell as it was.", "In our tests the cohesive energies of 22 transition metals missed by 0.4 eV per atom on average, and a compound carries its elements' errors in proportion.", "The states at the Fermi level are averaged over about 0.1 eV.", "A label such as Rh1 counts that element's sites, in the structure's order.", "The formation energy is relative to fcc Rh and trigonal Te.", "Our list of phases has no other structure of this formula, so none was compared."], "structure": {"cell": {"a": 6.815, "c": 3.739}, "sites": [["Rh", "3f", 0.3871, 0, 0], ["Rh", "3g", 0.7332, 0, 0.5], ["Te", "1a", 0, 0, 0], ["Te", "2d", "1/3", "2/3", 0.5]], "relaxed_in": "r²SCAN", "before_relaxation": {"source": "a calculated one from the Alexandria database", "space_group": "P-62m", "cell": {"a": 6.886, "c": 3.736}, "sites": [["Rh", "3f", 0.3868, 0, 0], ["Rh", "3g", 0.7318, 0, 0.5], ["Te", "1a", 0, 0, 0], ["Te", "2d", "1/3", "2/3", 0.5]]}}, "values": {"formation_energy_eV_per_atom": -0.182, "energy_above_hull_meV_per_atom": 82, "cohesive_energy_eV_per_atom": 4.57, "band_gap_eV": 0.0, "states_at_fermi_level_per_eV_per_atom": 0.38, "unenhanced_sommerfeld_coefficient_mJ_per_K2_per_mol_of_atoms": 0.9, "density_g_per_cm3": 11.04, "volume_Å3_per_atom": 16.71, "magnetic_order": "none", "formation_energy_with_spin_orbit_eV_per_atom": -0.167, "band_gap_with_spin_orbit_eV": 0.0, "states_at_fermi_level_with_spin_orbit_per_eV_per_atom": 0.39, "dimensions_of_bonding": 3, "is_polar": false, "nearest_neighbours_Å": {"Rh–Te": 2.53}, "neighbours": {"Rh1": "5 Te (1 at 2.64 and 4 at 2.82 Å) and 6 Rh (4 at 2.99 and 2 at 3.01 Å)", "Rh2": "4 Te (2 at 2.53 and 2 at 2.61 Å) and 8 Rh (4 at 2.99, 2 at 3.01 and 2 at 3.15 Å) [RhTe₄ tetrahedron, angles 92 to 116°]", "Te1": "9 Rh (6 at 2.61 and 3 at 2.64 Å) [TeRh₉ tricapped trigonal prism]", "Te2": "9 Rh (3 at 2.53 and 6 at 2.82 Å)"}, "lowest_mixture_of_other_formulas": [{"formula": "RhTe", "space_group": "P2_1/c", "share_of_atoms": 0.667, "formation_energy_eV_per_atom": -0.397, "structure_is_by_analogy": true}, {"formula": "Rh", "share_of_atoms": 0.333}], "energy_above_that_mixture_meV_per_atom": 82}, "measured": ["Measured on Rh2Te (phase not stated): band gap 0 eV (a metal, no gap)."], "notes_on_the_results": {"notes": ["Through its 5 Te, Rh1 shares edges with 12 Rh, and corners with 16 Rh (Rh–Te–Rh 120 to 138°). Through its 4 Te, Rh2 shares edges with 8 Rh, and corners with 16 Rh (Rh–Te–Rh 92 to 139°).", "No lower state came from starting with parallel spins."]}, "run_times": {"relaxation_and_ground_state": ["The learned potential PET-MAD, first guess at the structure, which DFT may not use (9 atoms): 11 s on 4 vCPUs (Intel Xeon).", "Our DFT code, r²SCAN single point, 5 runs (9 atoms): from 16 s (96 k-points, spin-polarised) to 34 s (832 k-points) on 4 vCPUs (Intel Xeon), summing to 1.9 min.", "Our DFT code, r²SCAN relaxation (9 atoms, 360 k-points, 5 steps): 31 s on 4 vCPUs (Intel Xeon).", "Our DFT code, r²SCAN single point with band energies (9 atoms, 396 k-points, bands at 148 k-points): 15 s on 16 vCPUs (Intel Xeon).", "Our DFT code, r²SCAN single point with density of states (9 atoms, 200 k-points, 1,600-point k-mesh for the density of states): 35 s on 4 vCPUs (Intel Xeon).", "Our DFT code, r²SCAN+SOC single point with density of states (9 atoms, 200 k-points, 1,600-point k-mesh for the density of states): 40 s on 16 vCPUs (Intel Xeon).", "Together these used 27 vCPU-minutes."]}}